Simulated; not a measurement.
{"formula": "MgCdTe2", "space_group": "P-4m2", "property": "pair of antisites", "of": {"defect": "Cd and Mg on each other's sites", "charge": 0}, "method": {"name": "r²SCAN+rVV10 supercell, relaxed in a fixed cell", "program": "dft", "known_error": "It wasn't checked against measurement; in our tests larger cells changed it by up to 0.52 eV, and may change it by more where the two atoms aren't neighbours or leave their sites."}, "notes": ["Two nearby atoms of unlike elements, from among Cd, Mg and Te, were exchanged in a supercell of 64 atoms that repeats every 13.0 Å, and all atoms were relaxed in the fixed cell.", "Only the neutral defect was calculated, though in a crystal with a gap a charged one may cost less.", "The values leave out spin–orbit coupling.", "The remaining notes are on the crystal's structure and ground state.", "The gap in r²SCAN+rVV10 is typically 20 to 30% too narrow, by our tests.", "With spin–orbit coupling a gap in r²SCAN+rVV10 is usually too narrow, so it needn't be nearer the real one than the gap without."], "caution": "Some of these results are doubtful; see the notes after them.", "structure": {"cell": {"a": 4.589, "c": 6.454}, "sites": [["Mg", "1a", 0, 0, 0], ["Cd", "1c", 0.5, 0.5, 0.5], ["Te", "2g", 0, 0.5, 0.2445]], "relaxed_in": "r²SCAN+rVV10", "starting_structure": "a calculated one from the Materials Project"}, "values": {"energy_to_exchange_two_nearby_atoms_eV": -0.01}, "ground_state": {"method": "r²SCAN+rVV10", "program": "dft", "energy_above_hull_meV_per_atom": 3, "magnetic_order": "none"}, "notes_on_the_results": {"notes": ["The cheapest pair is Cd–Mg (4.58 Å), whose exchange takes −0.01 eV. Since that is below zero, the crystal is lower with some atoms exchanged than in this order.", "The mean distance to the atoms that were nearest to each site goes from 2.83 to 2.79 Å with Mg on Cd's site (4 Te) and from 2.78 to 2.82 Å with Cd on Mg's site (4 Te).", "The crystal's gap in r²SCAN+rVV10 is 2.01 eV, and the swap leaves no level deep in it, and no free electrons or holes.", "A learned potential (PET-OMat) gave DFT its first guess, and found no other low minimum by pushing the atoms around this pair, leaving aside any in which it goes back. Further pairs were relaxed only with that potential, which puts Cd–Te (2.83 Å) and Mg–Te (2.78 Å) higher, though it can misrank them."]}, "run_times": {"this_property": ["The learned potential PET-OMat, relaxations of a supercell with an antisite pair (64 atoms, 3 defect positions): 61 s on 16 vCPUs (AMD EPYC).", "r²SCAN+rVV10 relaxation in a fixed cell, 2 runs (64 atoms, 4 k-points, 4 steps): 34 to 37 s each on 16 vCPUs (AMD EPYC).", "r²SCAN+rVV10 single point, 3 runs (64 atoms): from 46 s (4 k-points, spin-polarised) to 91 s (16 k-points) on 16 vCPUs (AMD EPYC), summing to 3.1 min.", "r²SCAN+rVV10 single point (4 atoms, 4×4×4 k-mesh): 4 s on 4 vCPUs (AMD EPYC 9R45).", "Together these used 86 vCPU-minutes.", "Its runs, timed or not, include those on the perfect crystal."]}}